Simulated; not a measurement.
{"formula": "Hg2PdF4", "space_group": "Immm", "property": "orbital make-up of the electronic states", "method": {"name": "r²SCAN+rVV10, with Löwdin's projections of the states", "program": "our DFT code", "known_error": "In our tests on 61 crystals, our DFT code and VASP agreed within 0.05 eV on a centre and 1 point on a share nine times in ten, but another choice of orbitals often changes a share by 10 to 60% of itself, and typically moves a centre by 0.1 eV, or by 0.3 for an early metal's d and 0.7 for a metal's p."}, "notes": ["Our DFT code projects the states on free atoms' orbitals, made orthogonal by Löwdin's method, and our own script averages over energy, so counts and shares are approximate.", "A shell's centre is the mean energy of the middle 80% of its filled states, over all its element's atoms, and its marks are the means around their 10% and 90% points. Its count includes its share of the bonds, so a formally empty shell has one too.", "What a shell has below the lowest energy that is counted, as in the 2s bands of N, O and F, is left out, so its count can be short.", "Energies are from the valence-band top, and states are counted down to −12 eV, or −17 for Hg 5d. A shell may have gaps between its marks, so its centre is a mean and needn't be a level. Weight in a distant band can pull a mark far out, and the centre too.", "The shares of the highest filled and the lowest empty state are means over any states that are degenerate with them. Those within 0.3 eV can differ, since a flatter band nearby can outweigh that state.", "The rest of the states lies in shells that aren't named, such as most elements' outer s, or in no orbital, as between the atoms. Most metals' empty p shells aren't projected on, so their neighbours' counts and shares take in part of that weight.", "These states are calculated without spin–orbit coupling, which would split Hg 5d.", "The remaining notes are on the crystal's structure and ground state.", "In our tests on compounds of Rh, Ir, Pd, Pt or Au with oxygen or a halogen, the gap in r²SCAN+rVV10 was typically 30 to 50% narrower than HSE06's, which may itself be too wide."], "structure": {"cell": {"a": 4.505, "b": 5.653, "c": 9.465}, "sites": [["Hg", "4i", 0, 0, 0.3658], ["Pd", "2a", 0, 0, 0], ["F", "8l", 0, 0.2289, 0.1567]], "relaxed_in": "r²SCAN+rVV10", "starting_structure": "a calculated one, made by putting other elements into a structure from the Materials Project or the Crystallography Open Database and relaxing it with the learned potential PET-OMat"}, "values": {"filled_shells": {"Hg 5d": {"electrons_per_atom": 9.9, "centre_eV": -5.1, "lower_mark_eV": -6.6, "upper_mark_eV": -3.4}, "Pd 4d": {"electrons_per_atom": 8.4, "centre_eV": -1.52, "lower_mark_eV": -5.7, "upper_mark_eV": -0.4}, "F 2p": {"electrons_per_atom": 5.6, "centre_eV": -4.39, "lower_mark_eV": -6.3, "upper_mark_eV": -2.0}}, "shares_within_0.3_eV_of_the_valence_band_top_percent": {"Pd 4d": 46, "F 2p": 20, "Hg 5d": 1, "the rest": 32}, "shares_within_0.3_eV_of_the_conduction_band_bottom_percent": {"Pd 4d": 56, "F 2p": 29, "Hg 5d": 1, "the rest": 14}, "shares_of_the_highest_filled_state_percent": {"Pd 4d": 41, "F 2p": 24, "Hg 5d": 1, "the rest": 33}, "shares_of_the_lowest_empty_state_percent": {"Pd 4d": 53, "F 2p": 24, "Hg 5d": 1, "the rest": 21}}, "ground_state": {"method": "r²SCAN+rVV10", "program": "our DFT code", "energy_above_hull_meV_per_atom": 74, "magnetic_order": "none"}, "run_times": {"this_property": ["Our DFT code, r²SCAN+rVV10 single point with density of states (7 atoms, 6×6×6 k-mesh, 14×14×14 k-mesh for the density of states): 22 s on 16 vCPUs (Intel Xeon)."]}}